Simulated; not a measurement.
{"formula": "CaSc2Cu3", "space_group": "P4/mmm", "property": "Bader charges", "method": {"name": "r²SCAN, with Bader's analysis of the density", "program": "our DFT code", "known_error": "In our tests on over 100 crystals, our DFT code's and VASP's mean charges of an element differed by 0.01 e in the median, and by about 0.3 e at most, in perchlorates, where our DFT code's match a calculation with all the electrons."}, "notes": ["A Bader charge is not an oxidation state: in a salt it's usually smaller, and in an alloy it also counts how the atoms share the space.", "Our own script averages the atoms' charges, and gives any maximum of the density on a bond between two like atoms of a non-metal or metalloid to those atoms.", "Electrons between the atoms, as in an electride, count as an atom's unless the density has a maximum there."], "structure": {"cell": {"a": 3.333, "c": 9.972}, "sites": [["Ca", "1a", 0, 0, 0], ["Sc", "2g", 0, 0, 0.3415], ["Cu", "1d", 0.5, 0.5, 0.5], ["Cu", "2h", 0.5, 0.5, 0.2058]], "relaxed_in": "r²SCAN", "starting_structure": "a calculated one from the Alexandria database"}, "values": {"mean_charges_e": {"Ca": 1.27, "Sc": 1.48, "Cu": -1.41}, "mean_basin_volumes_Å3": {"Ca": 14.7, "Sc": 11.7, "Cu": 24.2}}, "ground_state": {"method": "r²SCAN", "program": "our DFT code", "energy_above_hull_meV_per_atom": 37, "magnetic_order": "none"}, "run_times": {"this_property": ["Our DFT code, r²SCAN single point with Bader charges (6 atoms, 768 k-points): 13 s on 4 vCPUs (AMD EPYC)."]}}